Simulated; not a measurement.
{"formula": "Hf2SnC", "space_group": "P6_3/mmc", "property": "the elastic constants, and the bulk, shear and Young's moduli", "method": {"name": "small strains, starting from the crystal as relaxed in OFR2", "program": "VASP 6.6.1", "run_in": "OFR2", "as_run": ["VASP strained the relaxed crystal, in OFR2."], "in_general": "The cell is strained slightly along each independent direction, its atoms are relaxed, and the elastic constants are read from the stresses, in the ground state's own method and magnetic order. The moduli are Hill's means for a dense polycrystal at 0 K. They say how a perfect crystal gives at first, and nothing of when it yields or breaks. Our DFT code, VASP or ABINIT gives the forces and stresses, and our own scripts fit the constants to them. Outside our DFT code they also relax the atoms, and they correct VASP's stress for its cutoff."}, "notes": ["VASP strained the relaxed crystal, in OFR2."], "values": {"bulk_modulus_in_GPa": 151, "shear_modulus_in_GPa": 91, "Young's_modulus_in_GPa": 228}, "structure": {"cell": {"a": 3.324, "c": 14.305}, "sites": [["Hf", "4f", "1/3", "2/3", 0.5856], ["Sn", "2c", "1/3", "2/3", 0.25], ["C", "2a", 0, 0, 0]], "relaxed_in": "OFR2", "starting_structure": "a calculated one from the Materials Project"}, "notes_on_the_results": {"notes": ["Elastic constants in GPa (atoms relaxed under strains of about 2%, x along a and y in the plane of a and b): C₁₁ = 257, C₁₂ = 70.1, C₁₃ = 112, C₃₃ = 266, C₄₄ = 104.", "A polycrystal, by Hill's mean: bulk modulus 151 GPa, shear modulus 91.4 GPa, Young's modulus 228 GPa, Poisson's ratio 0.25."]}, "run_times": {"this_calculation": ["The learned potential PET-OMat, finite-difference Hessian to precondition DFT's relaxation, 4 runs (8 atoms): 11 to 12 s each on 4 vCPUs (AMD EPYC), summing to 47 s.", "VASP, OFR2 relaxation in a fixed cell for the elastic constants, 2 runs (8 atoms, 2,000 k-points): 11 min (3 steps) and 30 min (2 steps) on 16 vCPUs (AMD EPYC).", "VASP, OFR2 relaxation in a fixed cell for the elastic constants, 2 runs (8 atoms, 2,000 k-points, 3 steps): 36 to 48 min each on 32 vCPUs (AMD EPYC).", "Together these used 56 vCPU-hours."]}}